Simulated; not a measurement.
{"formula": "Sc3In2Te6", "space_group": "C2/m", "property": "relaxed structure and formation energy", "method": {"name": "r²SCAN+rVV10", "program": "dft", "known_error": "On compounds with a large volume per atom in our tests, it missed measured formation enthalpies by 0.06 eV per atom and volumes by 1.7% on average. Its competing phases and elements may have used one too. Put on one zero, their energies agreed within 0.13 meV per atom in nine of ten, but about one magnetic run in fifty ended in another state."}, "notes": ["A learned potential took the relaxation's first steps, and DFT finished it. No distortion of lower symmetry was looked for, except any that an order of spins or orbitals brings, so the crystal may be unstable against one.", "The values with spin–orbit coupling rest on a further run, with no atom moved. All the others leave it out.", "The hull is built from a list of measured and predicted phases of these elements, in the same method. Most of those were relaxed by a learned potential and then loosely by DFT, which in a few left the potential's cell as it was.", "In our tests the cohesive energies of 22 transition metals missed by 0.4 eV per atom on average, and a compound carries its elements' errors in proportion.", "The states at the Fermi level are averaged over about 0.1 eV.", "A label such as Sc1 counts that element's sites, in the structure's order.", "The formation energy is relative to hcp Sc (ferromagnetic in r²SCAN+rVV10, unlike the real metal; the moments lower that metal by about 40 meV per Sc atom), fcc In and trigonal Te.", "Our list of phases has no other structure of this formula, so none was compared."], "values": {"formation_energy_eV_per_atom": -1.061, "energy_above_hull_meV_per_atom": 42, "cohesive_energy_eV_per_atom": 4.06, "band_gap_eV": 0.0, "states_at_fermi_level_per_eV_per_atom": 0.29, "unenhanced_sommerfeld_coefficient_mJ_per_K2_per_mol_of_atoms": 0.7, "density_g_per_cm3": 5.54, "volume_Å3_per_atom": 30.8, "magnetic_order": "none", "formation_energy_with_spin_orbit_eV_per_atom": -1.054, "band_gap_with_spin_orbit_eV": 0.0, "states_at_fermi_level_with_spin_orbit_per_eV_per_atom": 0.3, "dimensions_of_bonding": 3, "is_polar": false, "nearest_neighbours_Å": {"Sc–Te": 2.91, "In–Te": 3.17}, "neighbours": {"Sc1": "6 Te (2 at 2.91 and 4 at 2.94 Å) [ScTe₆ octahedron]", "Sc2": "6 Te (2 at 2.91 and 4 at 2.94 Å) [ScTe₆ octahedron]", "In": "6 Te (2 at 3.17 and 4 at 3.18 Å) [InTe₆ octahedron, angles 82 to 99°]", "Te1": "3 Sc (1 at 2.91 and 2 at 2.94 Å) and 2 In at 3.18 Å", "Te2": "3 Sc (1 at 2.91 and 2 at 2.94 Å) and 2 In at 3.17 and 3.18 Å"}, "lowest_mixture_of_other_formulas": [{"formula": "Sc2Te3", "space_group": "Fddd", "share_of_atoms": 0.682, "formation_energy_eV_per_atom": -1.442, "structure_is_from": "the Materials Project"}, {"formula": "In4Te3", "space_group": "Pnnm", "share_of_atoms": 0.318, "formation_energy_eV_per_atom": -0.377, "structure_is_from": "the Materials Project"}], "energy_above_that_mixture_meV_per_atom": 42}, "structure": {"cell": {"a": 7.225, "b": 12.505, "c": 7.883, "beta": 107.98}, "sites": [["Sc", "2a", 0, 0, 0], ["Sc", "4g", 0, 0.3307, 0], ["In", "4h", 0, 0.1662, 0.5], ["Te", "4i", 0.2581, 0, 0.7804], ["Te", "8j", 0.2416, 0.1671, 0.2246]], "relaxed_in": "r²SCAN+rVV10", "before_relaxation": {"source": "a calculated one from the Alexandria database", "space_group": "C2/m", "cell": {"a": 7.256, "b": 12.558, "c": 8.096, "beta": 107.52}, "sites": [["Sc", "2a", 0, 0, 0], ["Sc", "4g", 0, 0.3307, 0], ["In", "4h", 0, 0.1657, 0.5], ["Te", "4i", 0.2603, 0, 0.7863], ["Te", "8j", 0.2395, 0.1673, 0.2189]]}}, "notes_on_the_results": {"notes": ["Through its 6 Te, each Sc shares edges with 6 Sc and 4 In, and corners with 4 In. Through its 6 Te, In shares edges with 6 Sc and 3 In, and corners with 6 Sc.", "The relaxed crystal is itself among the listed phases, one from Alexandria.", "No lower state came from starting with parallel spins."]}, "run_times": {"relaxation_and_ground_state": ["The learned potential PET-MAD, first guess at the structure, which DFT may not use (11 atoms): 10 s on 4 vCPUs (Intel Xeon).", "r²SCAN+rVV10 single point, 2 runs (11 atoms): 14 s (100 k-points, light settings) and 17 s (30 k-points, spin-polarised) on 4 vCPUs (AMD EPYC).", "r²SCAN+rVV10 single point, 3 runs (11 atoms): from 5 s (100 k-points, spin-polarised, light settings) to 11 s (256 k-points) on 16 vCPUs (AMD EPYC), summing to 26 s.", "r²SCAN+rVV10 relaxation (11 atoms, 108 k-points, 4 steps): 14 s on 16 vCPUs (AMD EPYC).", "r²SCAN+rVV10 single point with band energies (11 atoms, 160 k-points, bands at 215 k-points): 17 s on 16 vCPUs (AMD EPYC).", "r²SCAN+rVV10 single point with density of states (11 atoms, 63 k-points, 504-point k-mesh for the density of states): 29 s on 16 vCPUs (Intel Xeon).", "r²SCAN+rVV10+SOC single point with density of states (11 atoms, 63 k-points, 504-point k-mesh for the density of states): 41 s on 16 vCPUs (AMD EPYC).", "Together these used 37 vCPU-minutes."]}}